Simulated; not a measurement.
{"formula": "CaPbCrCl6", "space_group": "Cc", "property": "relaxed structure and formation energy", "method": {"name": "r²SCAN+U+rVV10 (U = 1 eV on Cr)", "program": "dft", "known_error": "On oxides and halides with a U in our tests, it missed measured formation enthalpies by 0.03 eV per atom and volumes by 2% on average. Its competing phases and elements may have used any of our builds. Put on one zero, their energies agreed within 0.13 meV per atom in nine of ten, but about one magnetic run in fifty ended in another state."}, "notes": ["A learned potential took the relaxation's first steps, and DFT finished it. No distortion of lower symmetry was looked for, except any that an order of spins or orbitals brings, so the crystal may be unstable against one.", "The values with spin–orbit coupling rest on a further run, with no atom moved and the spins started along c. All the others leave it out. In our tests on four compounds of Pb, formation energies lay 0.12 eV per atom below measured enthalpies on average without the coupling, and 0.03 below with it.", "The hull is built from a list of measured and predicted phases of these elements, in the same method. Most of those were relaxed by a learned potential and then loosely by DFT, which in a few left the potential's cell as it was.", "The energies of the metals with a U, and of O₂, F₂ and Cl₂, each have a shift that is fitted to measured formation enthalpies.", "A label such as Cl1 counts that element's sites, in the structure's order.", "The formation energy is relative to fcc Ca, fcc Pb, Cr's fitted energy and Cl₂'s fitted energy.", "Our list of phases has no other structure of this formula, so none was compared.", "In our tests on five chlorides and bromides, the gap in r²SCAN with a U was up to 1.5 eV too narrow.", "With spin–orbit coupling a gap in r²SCAN+U+rVV10 is usually too narrow, so it needn't be nearer the real one than the gap without.", "r²SCAN+U+rVV10 can choose the wrong magnetic order, or give one to a crystal that really has none.", "With a U, an order of the d orbitals can distort a crystal far more than it really does."], "caution": "Some of these results are doubtful; see the notes after them.", "values": {"formation_energy_eV_per_atom": -1.781, "energy_above_hull_meV_per_atom": 43, "band_gap_eV": 1.45, "gap_is_direct": false, "least_direct_gap_eV": 1.48, "density_g_per_cm3": 3.51, "volume_Å3_per_atom": 26.93, "magnetic_order": "ferromagnetic", "kind_of_order_is_decided_in_this_method": false, "net_moment_μB_per_formula_unit": 4.0, "formation_energy_with_spin_orbit_eV_per_atom": -1.746, "band_gap_with_spin_orbit_eV": 1.33, "dimensions_of_bonding": 3, "is_polar": true, "nearest_neighbours_Å": {"Cr–Cl": 2.41, "Ca–Cl": 2.68, "Pb–Cl": 2.77}, "neighbours": {"Ca": "6 Cl at 2.68 to 2.75 Å [CaCl₆ octahedron, angles 76 to 97°]", "Pb": "6 Cl at 2.77 to 3.04 Å [PbCl₆ octahedron, angles 85 to 95°]", "Cr": "6 Cl at 2.41 to 2.76 Å [CrCl₆ octahedron, uneven bonds, angles 87 to 94°]", "Cl1, Cl3, Cl4 and Cl5": "1 Cr at 2.41 to 2.44 Å, 1 Ca at 2.72 to 2.75 Å and 1 Pb at 2.89 to 3.04 Å", "Cl2 and Cl6": "1 Ca at 2.68 to 2.70 Å, 1 Cr at 2.73 to 2.76 Å and 1 Pb at 2.77 to 2.78 Å"}, "shortest_distances_of_other_pairs_Å": {"Ca–Cr": 3.85}, "lowest_mixture_of_other_formulas": [{"formula": "PbCl2", "space_group": "Pnma", "share_of_atoms": 0.333, "formation_energy_eV_per_atom": -1.389, "structure_is_from": "the Materials Project"}, {"formula": "CaCl2", "space_group": "Pbca", "share_of_atoms": 0.333, "formation_energy_eV_per_atom": -2.734, "structure_is_by_analogy": true}, {"formula": "CrCl2", "space_group": "Cmc2_1", "share_of_atoms": 0.333, "formation_energy_eV_per_atom": -1.348, "structure_is_by_analogy": true}], "energy_above_that_mixture_meV_per_atom": 43}, "structure": {"cell": {"a": 6.606, "b": 11.869, "c": 12.371, "beta": 91.74}, "sites": [["Ca", "4a", 0, 0.1651, 0], ["Pb", "4a", 0.0095, 0.4962, 0.7497], ["Cr", "4a", 0.0043, 0.1641, 0.5026], ["Cl", "4a", 0.1462, 0.0171, 0.3935], ["Cl", "4a", 0.168, 0.3247, 0.3702], ["Cl", "4a", 0.2008, 0.3271, 0.8861], ["Cl", "4a", 0.3091, 0.1728, 0.6163], ["Cl", "4a", 0.3518, 0.1955, 0.1156], ["Cl", "4a", 0.3577, 0.4975, 0.6304]], "relaxed_in": "r²SCAN+U+rVV10 (U = 1 eV on Cr)", "before_relaxation": {"source": "a calculated one from the Alexandria database", "space_group": "P-31c", "cell": {"a": 6.776, "c": 12.559}, "sites": [["Ca", "2c", "1/3", "2/3", 0.25], ["Pb", "2b", 0, 0, 0], ["Cr", "2d", "2/3", "1/3", 0.25], ["Cl", "12i", 0.0277, 0.369, 0.6345]]}}, "notes_on_the_results": {"notes": ["The lowest orders that were compared lie within 1 meV per magnetic atom of each other, so in this method the crystal would order only below about 10 K, if at all, unless other pairs of spins couple more strongly.", "The crystal's relaxation began in space group P-31c with 18 atoms in the primitive cell, and didn't keep that symmetry.", "Through its 6 Cl, Ca shares edges with 3 Cr, and corners with 6 Pb. Through its 6 Cl, Pb shares corners with 6 Ca and 6 Cr. Through its 6 Cl, Cr shares edges with 3 Ca, and corners with 6 Pb.", "The CaCl₂ in the mixture lies 10 meV per atom below a measured form, which is in space group Pnnm (COD 1011280).", "The CrCl₂ in the mixture lies 2 meV per atom below a measured form, which is in space group Pnnm (COD 2310476).", "The magnetic order is undecided, since the lowest states are too close to rank with confidence.", "Occupations of the d shells' natural orbitals, out of 1 for each spin, with U = 1 eV on Cr: Cr, majority 0.99 × 3, 0.97, 0.27 and minority 0.17, 0.09, 0.05, 0.04 × 2.", "The electrons with a U may settle in several states, and this is the lowest that a search found in this cell. The orbitals with a U have less symmetry than the starting structure, and the atoms were free to follow.", "The band gap is indirect, from a point near k = (0.15, 0.95, 0.3) to a point near k = (0, 0.5, 0). Both edges of the gap belong to the majority spin. The least direct gap within one spin lies at a point near k = (0, 0.67, 0). Here k is in the reciprocal axes of the conventional cell."]}, "run_times": {"relaxation_and_ground_state": ["The learned potential PET-OMat, first guess at the structure, which DFT may not use (18 atoms): 10 s on 4 vCPUs (Intel Xeon).", "r²SCAN+U+rVV10 single point (18 atoms, 32 k-points, spin-polarised): 2.3 min on 4 vCPUs (Intel Xeon).", "r²SCAN+U+rVV10 search for the lowest filling of the orbitals, 3 runs (18 atoms, spin-polarised, light settings): from 21 s (9 k-points) to 8.2 min (12 k-points) on 4 vCPUs, summing to 9.1 min.", "r²SCAN+U+rVV10 single point, 7 runs (18 atoms, spin-polarised): from 9 s (12 k-points, light settings) to 87 s (32 k-points) on 4 vCPUs, summing to 5.4 min.", "r²SCAN+U+rVV10 single point, 21 runs (spin-polarised): from 8 s (18 atoms, 24 k-points) to 1.8 min (72 atoms, 20 k-points) on 16 vCPUs, summing to 10 min.", "r²SCAN+U+rVV10 relaxation, 2 runs (18 atoms, spin-polarised): 35 s (48 k-points, 9 steps) and 49 s (24 k-points, 10 steps) on 16 vCPUs.", "r²SCAN+U+rVV10 single point with band energies, 4 runs (18 atoms, spin-polarised): from 26 s (80 k-points, bands at 30 k-points) to 3.1 min (80 k-points, bands at 51 k-points) on 16 vCPUs, summing to 5.1 min.", "r²SCAN+U+rVV10+SOC single point with band energies, 2 runs (18 atoms, 18 k-points): 52 s (bands at 18 k-points) and 52 s (with a search for the band edges over many further k-points) on 16 vCPUs (Intel Xeon).", "Together these used 6.0 vCPU-hours."]}}